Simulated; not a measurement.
{"formula": "GeS", "space_group": "Pnma", "property": "point defect", "of": {"defect": "Ni on Ge's site"}, "method": {"name": "HSE06 supercell at one k-point, with the atoms held where r²SCAN+rVV10 left them after a search in PBEsol, and corrected for its size", "program": "VASP 6.6.1, with our DFT code for the band gap and the permittivities, and pydefect 0.10.1 for the correction", "known_error": "Twelve levels of V to Ni in five semiconductors, none an oxide or halide, lay 0.2 eV too near the valence band on average and up to 0.75."}, "notes": ["Charges from +2 to −4 were calculated, in a supercell of 48 atoms whose images lie 9.6 Å apart. There, at one mean-value k-point, away from Γ, VASP relaxed 32 defect structures with PBEsol, and then, with r²SCAN+rVV10, the best at each charge that the defect held. A relaxation stops, often at its first step in the second functional, once it is predicted to gain under 4 meV more in the first or 8 meV in the second, and that gain is counted. One that runs out of steps may have up to 50 meV left. The size correction (after Kumagai and Oba) uses a static permittivity of 16 to 20 by axis.", "An electron that might trap itself beside it wasn't sought. Only the nearest neighbours are listed, so longer bonds may be left out.", "The remaining notes are on the crystal's structure and ground state.", "The gap in r²SCAN+rVV10 is typically 20 to 30% too narrow, by our tests."], "caution": "Some of these results are doubtful; see the notes after them.", "structure": {"cell": {"a": 10.573, "b": 3.605, "c": 4.424}, "sites": [["Ge", "4c", 0.1244, 0.25, 0.1302], ["S", "4c", 0.3476, 0.25, 0.9902]], "relaxed_in": "r²SCAN+rVV10", "starting_structure": "a measured one from the Crystallography Open Database"}, "values": {"host_band_gap_eV": 1.69, "stable_charges": null, "transition_levels": [{"charges": "0/-1", "above_valence_band_eV": 1.02, "below_conduction_band_eV": 0.67}, {"charges": "-1/-3", "above_valence_band_eV": null, "below_conduction_band_eV": null}]}, "ground_state": {"method": "r²SCAN+rVV10", "program": "our DFT code", "energy_above_hull_meV_per_atom": 20, "magnetic_order": "none"}, "notes_on_the_results": {"notes": ["VASP then ran HSE06 on five of the defect's structures and on the perfect cell, with the atoms held. Those are the states that were stable in r²SCAN or might become so, and the hybrid hasn't tested any other charge. The valence-band top is the perfect cell's highest level, moved by r²SCAN's step from its k-point to the true top, and the gap of 1.7 eV is HSE06's by our DFT code.", "At a charge of −2 it was run only without spin, between two states that have spin. So a lower state there may have been missed, and the level that skips it isn't settled.", "As the Fermi level rises through the gap, the defect's charge seems to go from 0 to −1, then −3. (0/−1) lies 1.02 eV above the valence-band top and 0.67 eV below the conduction-band bottom. (−1/−3) isn't settled, and came out 1.53 eV above the valence-band top and 0.16 eV below the conduction-band bottom. It takes more than one electron at once (negative U), and there the charge −2 lies 0.38 eV higher. No positive state was found to be stable in the gap.", "Counting from the valence-band top, the study from r²SCAN+rVV10's energies, in the same gap, has (0/−1) at 0.95 eV; (−1/−3) at 1.25 eV.", "At a charge of 0, with two unpaired electrons and 82% of the atoms' spin on one Ni, it has 3 S at 2.23 Å, where Ge had 3 S at 2.43 Å, and lies 0.4 Å off the site. At a charge of −1, with one unpaired electron and 90% of the atoms' spin on one Ni, it has 4 S at 2.40 to 2.49 Å and 2 Ge at 2.80 to 2.83 Å, where Ge had 3 S at 2.43 Å, and lies 0.9 Å off the site, and one S atom has moved 0.8 Å towards the defect's site. At a charge of −3, with one unpaired electron and 88% of the atoms' spin on one Ni, it has 3 S at 2.17 to 2.44 Å and 2 Ge at 2.34 to 2.37 Å, where Ge had 3 S at 2.43 Å, and lies 1.4 Å off the site.", "At a charge of −3, HSE06 leaves a force of 0.7 eV/Å, net of any in the perfect cell, on an atom, so that state might gain up to some tenths of an eV by relaxing.", "Where Ni has a partly filled d or f shell, its levels are less sure, since its structures and spins are r²SCAN's, and a hybrid too can misplace such a shell. That near the conduction-band bottom, and at so high a charge, (−1/−3) may not lie in the gap at all, given the error of the correction for the cell's size."]}, "run_times": {"this_property": ["Our DFT code, r²SCAN single point, 2 runs (8 atoms): 4 s (60 k-points) and 7 s (240 k-points) on 4 vCPUs (AMD EPYC).", "Our DFT code, r²SCAN single point with band energies, 3 runs (8 atoms): from 4 s (60 k-points, bands at 14 k-points) to 10 s (60 k-points, bands at 100 k-points) on 4 vCPUs (AMD EPYC), summing to 21 s.", "Our DFT code, HSE06 single point with band energies (8 atoms, 96 k-points, bands at 3 k-points): 56 s on 16 vCPUs (AMD EPYC).", "Our DFT code, r²SCAN DFPT Γ-point phonons, permittivity and Born charges with their ground state (8 atoms, 120 k-points, 576-point k-mesh for the density and further k-points of its own for the field's response): 55 s on 16 vCPUs (AMD EPYC).", "pydefect, finite-size charge corrections, 39 runs: 2 to 3 s each on 4 vCPUs, summing to 86 s.", "Its runs, timed or not, include those on the perfect crystal, and the semilocal search for the defect's structures."]}}